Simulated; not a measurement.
{"formula": "KTl2InBr6", "space_group": "R-3", "property": "spin–orbit splittings at the band edges", "method": {"name": "r²SCAN with spin–orbit coupling", "program": "dft", "known_error": "In our tests on 11 semiconductors with no atom heavier than tellurium, r²SCAN's split-off energies were typically 5% under the measured ones (in Carrier and Wei, arXiv:cond-mat/0403409), while its gaps are usually too narrow, and its spin splittings have had only one test against measurement (Sakano et al., arXiv:1205.3005)."}, "notes": ["The bands, and so the gap, were made self-consistent with spin–orbit coupling, with no atom moved.", "The crystal has an inversion, which with time reversal keeps every level twofold, so no band's spins are split.", "Coordinates of k are in the reciprocal axes of the conventional cell.", "The remaining notes are on the crystal's structure and ground state.", "Without spin–orbit coupling, the gap in r²SCAN+rVV10 of a halide of Tl or Pb is typically about 10% too narrow."], "structure": {"cell": {"a": 8.258, "c": 17.647}, "sites": [["K", "3a", 0, 0, 0], ["Tl", "6c", 0, 0, 0.2664], ["In", "3b", 0, 0, 0.5], ["Br", "18f", 0.0435, 0.284, 0.5877]], "relaxed_in": "r²SCAN+rVV10", "starting_structure": "a calculated one from the Alexandria database"}, "values": {"r²SCAN_gap_without_the_coupling_eV": 3.14, "r²SCAN_gap_with_the_coupling_eV": 3.11, "valence_top_at": "zone-boundary point k = (0, 0, 1.5)", "conduction_bottom_at": "Γ", "valence_spin_splitting_meV": 0, "valence_spin_splitting_coefficient_α_eV_Å": 0, "conduction_spin_splitting_meV": 0, "conduction_spin_splitting_coefficient_α_eV_Å": 0}, "ground_state": {"method": "r²SCAN+rVV10", "program": "dft", "energy_above_hull_meV_per_atom": 32, "magnetic_order": "none"}, "notes_on_the_results": {"notes": ["Without the coupling, neither edge is a threefold level that lies clear of the other bands, so no split-off energy is given.", "The remaining notes are on the crystal's structure and ground state.", "The crystal's relaxation began in space group R3 with 10 atoms in the primitive cell, and ended within 0.03 Å of the higher symmetry of space group R-3."]}, "run_times": {"this_property": ["r²SCAN single point, 2 runs (10 atoms): 9 s (3×3×3 k-mesh) and 18 s (5×5×5 k-mesh) on 4 vCPUs (Intel Xeon).", "r²SCAN single point with band energies, 2 runs (10 atoms, 3×3×3 k-mesh): 10 s (bands at 6 k-points) and 21 s (bands at 47 k-points) on 4 vCPUs (Intel Xeon).", "r²SCAN+SOC single point with band energies (10 atoms, 3×3×3 k-mesh, with a search for the band edges over many further k-points): 4 s on 16 vCPUs (AMD EPYC).", "Together these used 4.9 vCPU-minutes."]}}